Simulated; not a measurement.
{"formula": "K4H3Br", "space_group": "P-3m1", "property": "relaxed structure and formation energy", "method": {"name": "r²SCAN+rVV10", "program": "dft"}, "notes": ["A learned potential took the relaxation's first steps, and DFT finished it. No distortion of lower symmetry was looked for, except any that an order of spins or orbitals brings, so the crystal may be unstable against one.", "The hull is built from a list of measured and predicted phases of these elements, in the same method. Most of those were relaxed by a learned potential and then loosely by DFT, which in a few left the potential's cell as it was.", "The formation energy leaves out zero-point energy, which matters with so much hydrogen.", "A label such as K1 counts that element's sites, in the structure's order.", "The formation energy is relative to bcc K, H₂ molecules and solid Br₂.", "Our list of phases has no other structure of this formula, so none was compared.", "The gap in r²SCAN+rVV10 is typically 20 to 30% too narrow, by our tests."], "values": {"formation_energy_eV_per_atom": -0.673, "energy_above_hull_meV_per_atom": 54, "cohesive_energy_eV_per_atom": 2.2, "band_gap_eV": 3.62, "gap_is_direct": false, "least_direct_gap_eV": 3.77, "density_g_per_cm3": 1.95, "volume_Å3_per_atom": 25.53, "magnetic_order": "none", "dimensions_of_bonding": 3, "is_polar": false, "nearest_neighbours_Å": {"K–H": 2.87, "K–Br": 3.19}, "neighbours": {"K1": "6 H at 2.88 Å [KH₆ trigonal prism]", "K2": "3 H at 2.87 Å and 3 Br at 3.19 Å [KH₃Br₃ trigonal prism]", "H1": "6 K at 2.88 Å", "H2": "6 K (3 at 2.87 and 3 at 2.88 Å)", "Br": "6 K at 3.19 Å"}, "lowest_mixture_of_other_formulas": [{"formula": "KH", "space_group": "Fm-3m", "share_of_atoms": 0.75, "formation_energy_eV_per_atom": -0.309, "structure_is_from": "the Materials Project"}, {"formula": "KBr", "space_group": "Fm-3m", "share_of_atoms": 0.25, "formation_energy_eV_per_atom": -1.979, "structure_is_from": "the Materials Project"}], "energy_above_that_mixture_meV_per_atom": 54}, "structure": {"cell": {"a": 4.047, "c": 14.397}, "sites": [["K", "2d", "1/3", "2/3", 0.1173], ["K", "2d", "1/3", "2/3", 0.6504], ["H", "1a", 0, 0, 0], ["H", "2c", 0, 0, 0.2344], ["Br", "1b", 0, 0, 0.5]], "relaxed_in": "r²SCAN+rVV10", "before_relaxation": {"source": "a calculated one from the Alexandria database", "space_group": "P-3m1", "cell": {"a": 4.097, "c": 14.462}, "sites": [["K", "2d", "1/3", "2/3", 0.1173], ["K", "2d", "1/3", "2/3", 0.6511], ["H", "1a", 0, 0, 0], ["H", "2c", 0, 0, 0.2336], ["Br", "1b", 0, 0, 0.5]]}}, "notes_on_the_results": {"notes": ["No moments survive from a start with parallel spins.", "The band gap is indirect, from H to A. The least direct gap lies at L."], "on_the_method": {"known_error": "On compounds with a large volume per atom in our tests, it missed measured formation enthalpies by 0.06 eV per atom and volumes by 1.7% on average. Its competing phases and elements may have used any of our builds. Put on one zero, their energies agreed within 0.13 meV per atom in nine of ten, but about one magnetic run in fifty ended in another state."}}, "run_times": {"relaxation_and_ground_state": ["The learned potential PET-MAD, first guess at the structure, which DFT may not use (8 atoms): 8 s on 4 vCPUs (AMD EPYC).", "r²SCAN+rVV10 single point (8 atoms, 72 k-points, spin-polarised): 8 s on 4 vCPUs (Intel Xeon).", "r²SCAN+rVV10 relaxation (8 atoms, 72 k-points, 6 steps): 17 s on 4 vCPUs (Intel Xeon).", "r²SCAN+rVV10 relaxation (8 atoms, 225 k-points, 2 steps): 6 s on 16 vCPUs (Intel Xeon).", "r²SCAN+rVV10 single point with band energies, 3 runs (8 atoms, 72 k-points): from 8 s (bands at 60 k-points) to 17 s (bands at 61 k-points) on 4 vCPUs (Intel Xeon), summing to 36 s.", "Together these used 6.2 vCPU-minutes."]}}